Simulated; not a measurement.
{"film": "Mo", "face": "Mo(110)", "precursor": "MoH2(EtCp)2", "co_reactants": ["O2", "NH3"], "abbreviations": {"EtCpH": "1-ethylcyclopentadiene, C7H10", "EtCp": "ethylcyclopentadienyl, C7H9"}, "about": "A calculated cycle of thermal atomic layer deposition (ALD), in growth on one face of the film itself, so it says nothing of nucleation on another material. Its values are calculated, and use a measurement only where they say so. The precursor and the process may never have been tried, and volatility wasn't calculated. * marks an adsorbed species, (g) a gas and (s) a solid. Formulas show which atoms are joined, and no multiple bonds.", "caveat": "In rev-vdW-DF2's tests of this slab with Cl, CO and an adatom, a finer k-mesh than the energies' moved an energy of adsorption by up to 0.03 eV (1.5%), a wider cell (where the site was the same) by 0.02 eV (0.8%), and more held layers by 0.02 eV (0.9%), where the percentages are of those energies' mean size. ", "series": ["Thermal ALD on Mo(110) with O2 and then NH3, in which the metal's precursor changes", "Thermal ALD on Mo(110) from MoH2(EtCp)2, in which the co-reactant changes", "Thermal ALD from MoH2(EtCp)2 and O2 and then NH3, in which the film or its face changes"], "conditions": "MoH2(EtCp)2 at 10 Pa for 2 s, then O2 at 100 Pa for 10 s, then NH3 at 100 Pa for 10 s, each followed by 5 s in vacuum.", "method": {"slab": "The slab was cut from the crystal at rev-vdW-DF2's lattice (a = 3.149 Å), and is 6.7 Å thick, with its lowest 50% of atoms held.", "dft": "Plane-wave PAW DFT in our DFT code. Each adsorbed fragment and each step was calculated alone on a slab about 11 to 14 Å wide. Learned potentials proposed poses and paths, and rev-vdW-DF2 gave the structures and the adsorbates' harmonic vibrations. r²SCAN+rVV10, optB88-vdW and RPBE are single points on those. optB88-vdW is close kin to rev-vdW-DF2, so their agreement shows little. RPBE has no dispersion, and can leave a molecule unbound on those structures, which acts as a false barrier to its landing, so its kinetics means little for bulky precursors.", "network": "The steps were listed by rule: the loss of each ligand, the scissions of small fragments, chosen transfers of H and of ligands, and the ways to volatile products. A step outside that list may be faster. A metal complex or silane that any of our cycles doses is taken only in the pose in which it lands, even where a step makes it on the face. Some have a form that is lower by 0.2 to about 2 eV, so such a step can be far too slow. A larger ligand breaks down only by the one or two routes that a rough search with the learned potential PET-MAD found easiest, and takes H in one order. That choice matters: for one Ru precursor, adding other cycles' carbon fragments cut the growth 7 to 600 times, and the precursor's own deposition thousands of times.", "rates": "Harmonic transition-state theory, on the adsorbates' own modes less a saddle's lowest, with those under 50 cm⁻¹ raised to that, and ideal gases with their full entropy. There's no tunnelling, and equivalent paths count once. Diffusion and a molecule's landing in its adsorbed state are assumed to have no barrier. An atom joins or leaves a solid, with no barrier, as a bare adatom. On a flat face a lone one usually lies well above the solid, so the last ligand may leave more easily at a real step or island. A metal atom can also do so with one of the face's O, as at a kink, and in a further run with one halogen. Either can give etching, which may or may not be real. Where DFT's layers of a compound film's own elements, or of Al or Zn, gather into islands, atoms also pass straight between those and the solids, which can speed etching as well as growth, though a step's values are a lone adatom's. Other atoms first have to leave theirs.", "simulation": "Our own mean-field rate equations, with 15 sites a nm² and nothing fitted to measurements, ran from the clean face for up to 100 cycles. Residues can go on building up for thousands, so even a growth that isn't marked as still changing may later fall, or stop. By-products never return, one with a metal, Si or B but no C or H leaves no faster than its vapour pressure in that functional allows (where it isn't also a reactant, and the calculated solids and 100 Pa of O2 can make it up; RPBE's is often many powers of ten above the others', and can give false etching), and the face keeps its structure. In a cycle, residues stay on top and block the face, and a solid that their chemical potentials favour is only noted. The precursor was also run by itself, on the steps that all its cycles on this face share, and once more with its metal's carbides, nitrides, oxides and phosphides free to grow and one atomic layer of the film within reach. Any carbon of its own can also become graphite, with no barrier, in a third such run, and in no other. In those three its own O, and its N except on a nitride, are crowded as its other fragments are. No other solid has a surface of its own, so the model can miss the growth of an oxide that ends a real window. The cycles ended sooner only where they repeated exactly, or were very slow to integrate. Any others are marked as still changing if their deposit varied by over 5% plus 0.005 atoms a nm² in the last 30, unless they swing. A swing's mean can depend on the time steps. Bare foreign adatoms that are under 1e-20 a site name no solid, unless the face also holds islands of them, or bare carbon chains.", "crowding": "A fragment's binding weakens as in DFT's layers of it, or of one with the same two or more atoms other than H, and steeply beyond the densest, which a small cell can make too sharp for a large ligand. Any other, and NH3, is raised by the layer's spreading pressure times its van der Waals footprint, and if it's volatile by at most its binding. Any attraction in DFT's layers is left out, unless single atoms gather into islands. A gas with a calculated vapour pressure counts as volatile above 1e-4 Pa, a sharp switch that can itself start or stop the growth. Only this cycle's own layers lend their curves, so another cycle on this face may crowd the same fragment differently. A molecule that may lie on top of the layer takes almost no room, so one that evaporates slowly can pile up past a layer. A metal complex's saddle is raised as its reactants are, and any other by the mean of its two sides. There are no hydrogen bonds between unlike species, so NH3 and H2O are hindered too much. In 5678 of our rev-vdW-DF2 calculations of a fragment or a saddle in a layer of another, made after this rule was chosen, the mean rise was 0.52 eV, and 0.80 eV by this rule, whose mean error was 0.50 eV (77% of the rises' mean size). 40% of those layers were of O, CO, Cl or F, and 75% on pure metals. A full layer can jam, since a step's products need their whole size in it, which can give a false lack of growth. Growth can be very sensitive to those sizes: making one residue 7% smaller cut one cycle's a hundredfold, and giving fragments that differ only in H their own sizes, in place of one, moved some onsets by over 200 K, in several functionals alike. The model also assumes that H crowds only H, that bare metal atoms crowd only each other, that a co-reactant's own O, N, halogen, Si, B, Al or Zn species crowd only each other (but for O beside a halide or oxide precursor), and that all the rest crowd each other. In DFT's layers those groups do crowd each other. The assumption stands in for a real layer's defects and for reactions on top of it, so the groups' amounts can add up to more than a real face holds. One further run has a single group. Where a layer was calculated in two cells, and its lone fragment binds more strongly in the wider one than in the narrower, that gain counts as part of the crowding here, also for the fragments that take its curve, and so isn't in the printed steps."}, "checks_against_measurements": ["This model missed our pass mark against published processes (70% of each outcome right, and temperatures within 50 K, better than guessing their median and 75% in order). So did an earlier version, whose cases guided its changes. It ran at its own doses, on flat faces, and is fitted to no case, but wasn't built blind to any. Growth counted, self-limited or not, at any temperature that the paper tried, unless one foreign solid stayed favoured. The figures are rev-vdW-DF2's. Its new cases are too few for a pass. Of 6 processes that grew the metal, it grew it in 3, but all of those are just old cases with one more dose. In 6 that grew an oxide or a nitride, it grew no metal, but nothing else either. For 7 precursors, its temperatures of decomposition were a mean 219 K from the published ones (42% of the absolute temperature; +162 K with its sign), or 120 K (23%; +40 K) if their carbon can become graphite, against 85 K for guessing their median. Many of the published ones are only upper bounds, and one is disputed. On the old cases, which are no test of the changes, it grew the metal in 19 of the 24 that did (RPBE in 4, and rev-vdW-DF2 in 2 if every adsorbate crowds every other), and wrongly in 3 of the 11 that didn't. It was off by 78 K (16%; +58 K) in 18 lowest reported temperatures of growth, against 47 K for guessing, and by 267 K (50%; +255 K) in 8 of decomposition, or 126 K (24%; +37 K) with graphite, against 86 K. Temperatures outside 50 to 650 °C count as those ends, and without graphite 9 of the 15 precursors didn't decompose below 650 °C. Most of the processes that grew the metal burn the ligands of Ru, Rh or Ir, and none confirms the model's growth from a chloride, or of a silicide or an aluminide.", "Against the tabulated enthalpies of 26 whole reactions of 12 precursors (halides, carbonyls and RuO₄), for each molecule of precursor, the mean absolute error was 1.57 eV (47% of the mean size) in rev-vdW-DF2, 1.59 (47%) in r²SCAN+rVV10, 1.94 (57%) in optB88-vdW and 1.76 (52%) in RPBE. Every one was too far uphill in every method, so the methods' spread doesn't show this error. VASP repeated three of them in all but RPBE, and was a further 0.05 to 0.36 eV uphill (2% to 13% of the error). In rev-vdW-DF2, 93 differences between them of over 0.3 eV (5.1 on average) were 15% off, and 95% had the right sign. So rev-vdW-DF2 missed our pass mark (0.5 eV and 15%). For 3 that burn two precursors' ligands, the mean absolute error was 5.53 eV (8.9% of the mean size) in rev-vdW-DF2, 4.46 (7.1%) in r²SCAN+rVV10, 5.67 (9.1%) in optB88-vdW and 4.88 (7.8%) in RPBE. So rev-vdW-DF2 missed our pass mark (the same).", "Against 15 barriers of small molecules on Ru, Rh, Ir and NiAl, derived from measurements (three are those of functionals that match molecular beams, one of them RPBE), the mean absolute error was 0.41 eV (46% of the mean size) in rev-vdW-DF2, 0.50 (55%) in r²SCAN+rVV10, 0.35 (39%) in optB88-vdW and 0.16 (18%) in RPBE. On average rev-vdW-DF2 put the 7 from the gas 0.56 eV (77%) too low, the 5 splittings on the surface 0.29 eV (31%) too low and the 3 recombinations 0.28 eV (22%) too high. In rev-vdW-DF2, 29 differences between them of over 0.2 eV (0.87 on average) were 58% off, and 86% had the right sign. So rev-vdW-DF2 missed our pass mark (0.2 eV and 25%, with differences under 50% off and 85% right in sign). RPBE met it. Trends between faces are barely tested. No measured case had a halogen, a precursor or a large ligand, or was on Mo or a silicide.", "Against 9 binding energies of H, O and small molecules on Ru, Rh and Ir, derived from measurements, the mean absolute error was 0.33 eV (29% of the mean size) in rev-vdW-DF2, 0.49 (43%) in r²SCAN+rVV10, 0.33 (29%) in optB88-vdW and 0.29 (25%) in RPBE. In rev-vdW-DF2, all of them were too strong. RPBE's error is mostly that of NH₃ and two alkanes, which it binds too weakly or not at all. In rev-vdW-DF2, 7 differences between them of over 0.2 eV (0.61 on average) were 25% off, and 100% had the right sign. So rev-vdW-DF2 missed our pass mark (0.2 eV and 25%, with differences under 50% off and 85% right in sign). Trends between faces are barely tested. No measured case had a halogen, a precursor or a large ligand, or was on Mo or a compound."], "this_network": {"fragments": 107, "steps": {"with a saddle": 195, "with no saddle on their lowest proposed path": 2, "with an estimated top": 6, "dropped, since a fragment of theirs falls apart by itself": 1}, "layers": 17}, "how_steps_are_given": "Each functional's list is the reaction energy and the barrier (electronic, in eV), and log10 of the rate constant per second at 200, 300 and 400 °C. All are for the bare face, and count from reactants that lie apart, so crowding changes them. A rate is the constant times each reactant's coverage, and a landing's is for one site at its dose's pressure. The bonds and the prefactor are rev-vdW-DF2's, and the prefactor goes with the electronic barrier at 300 °C. The lists of fastest steps rank only scissions, chosen transfers and desorption, and not additions or most other reverse steps, which may be faster.", "cycle": {"simulation": "rev-vdW-DF2's at 400 °C", "outcome": "self-limited growth, with solid MoO2 favoured", "its last cycle's balance for each Mo atom, to two figures, without traces but with side reactions, which an endless supply of gas can make huge": "MoH2(EtCp)2(g) + 13 O2(g) → Mo(s) + 0.078 cyclo[C(CHCH3)CHCHCHCH](g) + 13 CO2(g) + 0.6 CO(g) + 9.7 H2(g)", "route": "One closed route along that cycle's net flows, for one unit of Mo. Others run beside it, so its net reaction needn't be the balance. On balance this route takes up no NH3.", "net": {"reaction": "MoH2(EtCp)2(g) + 14 O2(g) → Mo(s) + 14 CO2(g) + 10 H2(g)", "electronic energy, and free energy at 200, 300 and 400 °C with each gas at 1 bar, in eV": {"rev-vdW-DF2": [-54.11, -60.34, -61.36, -62.42], "r²SCAN+rVV10": [-52.7, -58.92, -59.95, -61.0], "optB88-vdW": [-54.52, -60.74, -61.76, -62.82], "RPBE": [-53.97, -60.2, -61.22, -62.28]}, "agreement": "The functionals agree on the sign at 300 °C, where they differ by up to 1.81 eV, or 3% of its mean size.", "by_other_methods": {"about": "Enthalpy at 298 K, partly from measurement. The gases and the solid's free atoms are in each method, in Gaussians, with rev-vdW-DF2's vibrations. The atoms condense by their elements' measured enthalpies of sublimation (CRC Handbook, 2000), and a compound forms from its elements in rev-vdW-DF2. It has no spin–orbit coupling, whose lowering of a heavy atom would put deposition further downhill. No rate or simulation uses it. Against the tabulated enthalpies of 12 reductions of gaseous halides and oxides by H₂, the mean absolute error was 0.46 eV (20% of the mean size) in ωB97M-V, 0.55 (23%) in ωB97M(2) and 0.35 (15%) in CCSD(T). So ωB97M-V missed our pass mark (0.5 eV and 15%). On the 26 reactions by which the slabs' methods were checked, the mean absolute error was 0.72 eV (21% of the mean size) in ωB97M-V, 0.85 (25%) in ωB97M(2) and 0.32 (9.4%) in CCSD(T). On the 3 that burn ligands, the mean absolute error was 1.68 eV (2.7% of the mean size) in ωB97M-V, 1.68 (2.7%) in ωB97M(2) and 0.32 (2.1%) in CCSD(T) (on the 1 that gave a value). No scored case had Rh or Ir.", "enthalpy_at_25_°C_eV": {"CCSD(T)": -58.2, "ωB97M-V": -57.31, "ωB97M(2)": -57.28}}}, "doses": [{"dose": "MoH2(EtCp)2", "sum": "MoH2(EtCp)2(g) → Mo(s) + 2 CCCHCHCCC* + 8 H2(g)", "steps": [{"step": "MoH2(EtCp)2(g) → MoH2(EtCp)2*", "rev-vdW-DF2": [-4.77, 0.0, 3.7, 3.6, 3.6], "r²SCAN+rVV10": [-5.22, 0.0, 3.7, 3.6, 3.6], "optB88-vdW": [-4.59, 0.0, 3.7, 3.6, 3.6], "RPBE": [-2.17, 0.0, 3.7, 3.6, 3.6]}, {"step": "MoH2(EtCp)2* → MoH(EtCp)2* + H*, with no saddle by assumption", "note": "Many starts of MoH2(EtCp)2* fell apart as they relaxed on the learned potential PET-MAD, so the simulation lets it split and rejoin with no saddle, beside any path that has one. DFT didn't test that.", "reaction_energy_eV": {"rev-vdW-DF2": -0.23, "r²SCAN+rVV10": -0.28, "optB88-vdW": -0.23, "RPBE": 0.01}}, {"step": "MoH(EtCp)2* → Mo(EtCp)2* + H*", "rev-vdW-DF2": [-0.23, 0.12, 12.3, 12.5, 12.7], "r²SCAN+rVV10": [-0.26, 0.16, 11.9, 12.2, 12.3], "optB88-vdW": [-0.21, 0.11, 12.5, 12.6, 12.7], "RPBE": [-0.17, 0.04, 13.0, 13.1, 13.1], "bonds_at_the_saddle": "Mo–H 2.50 Å", "log10_prefactor": 13.6}, {"step": "Mo(EtCp)2* → Mo(cyclo[C(CHCH3)CHCHCHCH])(EtCp)* + H*", "rev-vdW-DF2": [-0.56, 0.54, 8.2, 9.1, 9.7], "r²SCAN+rVV10": [-0.62, 0.57, 8.0, 8.8, 9.5], "optB88-vdW": [-0.51, 0.59, 7.7, 8.6, 9.3], "RPBE": [-0.56, 0.56, 8.0, 8.9, 9.5], "bonds_at_the_saddle": "C–H 1.57 Å", "log10_prefactor": 13.8}, {"step": "Mo(cyclo[C(CHCH3)CHCHCHCH])(EtCp)* → Mo(EtCp)* + cyclo[C(CHCH3)CHCHCHCH]*", "rev-vdW-DF2": [-0.08, 0.56, 7.5, 8.5, 9.3], "r²SCAN+rVV10": [-0.16, 0.6, 7.1, 8.2, 9.0], "optB88-vdW": [0.02, 0.51, 8.0, 9.0, 9.6], "RPBE": [0.46, 0.49, 8.3, 9.2, 9.8], "bonds_at_the_saddle": "Mo–C 3.19 Å", "log10_prefactor": 13.5}, {"step": "Mo(EtCp)* → Mo(cyclo[C(CHCH3)CHCHCHCH])* + H*", "rev-vdW-DF2": [-0.63, 0.27, 11.0, 11.3, 11.5], "r²SCAN+rVV10": [-0.76, 0.28, 10.9, 11.2, 11.5], "optB88-vdW": [-0.54, 0.33, 10.3, 10.7, 11.1], "RPBE": [-0.39, 0.36, 10.0, 10.5, 10.8], "bonds_at_the_saddle": "C–H 1.48 Å", "log10_prefactor": 13.7}, {"step": "Mo(cyclo[C(CHCH3)CHCHCHCH])* → Mo* + cyclo[C(CHCH3)CHCHCHCH]*", "rev-vdW-DF2": [-0.04, 0.18, 11.1, 11.5, 11.7], "r²SCAN+rVV10": [-0.01, 0.22, 10.6, 11.0, 11.4], "optB88-vdW": [-0.12, 0.12, 11.7, 12.0, 12.2], "RPBE": [-0.2, 0.11, 11.9, 12.1, 12.2], "bonds_at_the_saddle": "Mo–C 3.06 Å", "log10_prefactor": 13.0}, {"step": "cyclo[C(CHCH3)CHCHCHCH]* → cyclo[C(CHCH2)CHCHCHCH]* + H*", "times": "2", "rev-vdW-DF2": [-0.79, 0.33, 10.6, 11.0, 11.3], "r²SCAN+rVV10": [-0.88, 0.3, 10.9, 11.2, 11.5], "optB88-vdW": [-0.74, 0.41, 9.8, 10.3, 10.7], "RPBE": [-0.67, 0.39, 10.0, 10.5, 10.9], "bonds_at_the_saddle": "C–H 1.51 Å", "log10_prefactor": 13.9}, {"step": "cyclo[C(CHCH2)CHCHCHCH]* → cyclo[C(CHCH)CHCHCHCH]* + H*", "times": "2", "rev-vdW-DF2": [-0.38, 0.72, 6.7, 7.8, 8.6], "r²SCAN+rVV10": [-0.45, 0.72, 6.7, 7.8, 8.6], "optB88-vdW": [-0.33, 0.79, 5.9, 7.1, 8.0], "RPBE": [-0.32, 0.76, 6.2, 7.4, 8.2], "bonds_at_the_saddle": "C–H 1.45 Å", "log10_prefactor": 14.1}, {"step": "cyclo[C(CHCH)CHCHCHCH]* → cyclo[C(CHC)CHCHCHCH]* + H*", "times": "2", "rev-vdW-DF2": [-0.25, 0.64, 7.3, 8.4, 9.1], "r²SCAN+rVV10": [-0.31, 0.71, 6.6, 7.8, 8.6], "optB88-vdW": [-0.25, 0.63, 7.5, 8.5, 9.2], "RPBE": [-0.24, 0.62, 7.5, 8.6, 9.3], "bonds_at_the_saddle": "C–H 1.72 Å", "log10_prefactor": 14.0}, {"step": "cyclo[C(CHC)CHCHCHCH]* → cyclo[C(CC)CHCHCHCH]* + H*", "times": "2", "rev-vdW-DF2": [-0.19, 0.79, 6.1, 7.4, 8.3], "r²SCAN+rVV10": [-0.27, 0.79, 6.1, 7.3, 8.2], "optB88-vdW": [-0.15, 0.85, 5.4, 6.8, 7.8], "RPBE": [-0.15, 0.84, 5.6, 6.9, 7.9], "bonds_at_the_saddle": "C–H 1.52 Å", "log10_prefactor": 14.3}, {"step": "cyclo[C(CC)CHCHCHCH]* → CHCHCHCHCCC*", "times": "2", "rev-vdW-DF2": [-0.13, 0.93, 4.0, 5.6, 6.8], "r²SCAN+rVV10": [-0.21, 0.94, 3.9, 5.6, 6.7], "optB88-vdW": [-0.09, 0.98, 3.5, 5.3, 6.5], "RPBE": [-0.11, 0.97, 3.6, 5.3, 6.5], "bonds_at_the_saddle": "C–C 2.00 Å", "log10_prefactor": 13.8}, {"step": "CHCHCHCHCCC* → CCHCHCHCCC* + H*", "times": "2", "rev-vdW-DF2": [-0.43, 0.42, 9.8, 10.4, 10.9], "r²SCAN+rVV10": [-0.51, 0.44, 9.7, 10.3, 10.8], "optB88-vdW": [-0.43, 0.45, 9.5, 10.2, 10.7], "RPBE": [-0.44, 0.44, 9.6, 10.3, 10.8], "bonds_at_the_saddle": "C–H 1.55 Å", "log10_prefactor": 14.1}, {"step": "CCHCHCHCCC* → CCCHCHCCC* + H*", "times": "2", "rev-vdW-DF2": [-0.52, 0.51, 8.5, 9.3, 9.8], "r²SCAN+rVV10": [-0.63, 0.48, 8.8, 9.5, 10.0], "optB88-vdW": [-0.48, 0.57, 7.9, 8.8, 9.4], "RPBE": [-0.45, 0.61, 7.4, 8.4, 9.1], "bonds_at_the_saddle": "C–H 1.51 Å", "log10_prefactor": 13.8}, {"step": "2 H* → H2*, with no saddle by assumption", "times": "8", "note": "Many starts of H2* fell apart as they relaxed on the learned potential PET-MAD, so the simulation lets it split and rejoin with no saddle, beside any path that has one. DFT didn't test that.", "reaction_energy_eV": {"rev-vdW-DF2": 1.01, "r²SCAN+rVV10": 1.13, "optB88-vdW": 0.99, "RPBE": 0.95}}, {"step": "H2* → H2(g)", "times": "8", "rev-vdW-DF2": [0.4, 0.4, 10.5, 11.1, 11.6], "r²SCAN+rVV10": [0.49, 0.49, 9.5, 10.3, 10.9], "optB88-vdW": [0.35, 0.35, 11.0, 11.6, 11.9], "RPBE": [0.21, 0.21, 12.6, 12.8, 13.0], "log10_prefactor": 14.7}, {"step": "Mo* → Mo(s)", "reaction_energy_eV": {"rev-vdW-DF2": -1.12, "r²SCAN+rVV10": -1.18, "optB88-vdW": -1.03, "RPBE": -0.99}}]}, {"dose": "O2", "sum": "2 CCCHCHCCC* + 14 O2(g) → 14 CO2(g) + 2 H2(g)", "steps": [{"step": "CCCHCHCCC* → CCHCHCC* + C2*", "times": "2", "rev-vdW-DF2": [-0.55, 1.05, 2.3, 4.2, 5.5], "r²SCAN+rVV10": [-0.58, 1.12, 1.5, 3.5, 5.0], "optB88-vdW": [-0.6, 1.03, 2.5, 4.3, 5.7], "RPBE": [-0.58, 1.09, 1.8, 3.8, 5.2], "bonds_at_the_saddle": "C–C 2.22 Å", "log10_prefactor": 13.4}, {"step": "CCHCHCC* → CHCC* + CHC*", "times": "2", "rev-vdW-DF2": [-0.28, 1.07, 2.7, 4.6, 5.9], "r²SCAN+rVV10": [-0.41, 1.03, 3.1, 4.9, 6.1], "optB88-vdW": [-0.2, 1.16, 1.7, 3.7, 5.1], "RPBE": [-0.21, 1.17, 1.6, 3.6, 5.1], "bonds_at_the_saddle": "C–C 1.90 Å", "log10_prefactor": 13.9}, {"step": "CHCC* → C2* + CH*", "times": "2", "rev-vdW-DF2": [-0.85, 0.48, 8.3, 9.1, 9.8], "r²SCAN+rVV10": [-0.97, 0.49, 8.2, 9.1, 9.7], "optB88-vdW": [-0.89, 0.47, 8.4, 9.2, 9.8], "RPBE": [-0.89, 0.48, 8.3, 9.2, 9.8], "bonds_at_the_saddle": "C–C 1.95 Å", "log10_prefactor": 13.4}, {"step": "O2(g) → O2*", "times": "14", "rev-vdW-DF2": [-1.65, 0.0, 5.2, 5.1, 5.1], "r²SCAN+rVV10": [-1.42, 0.0, 5.2, 5.1, 5.1], "optB88-vdW": [-1.7, 0.0, 5.2, 5.1, 5.1], "RPBE": [-1.24, 0.0, 5.2, 5.1, 5.1]}, {"step": "CHC* → C2* + H*", "times": "2", "rev-vdW-DF2": [-0.15, 1.0, 3.8, 5.5, 6.6], "r²SCAN+rVV10": [-0.21, 1.02, 3.6, 5.3, 6.5], "optB88-vdW": [-0.14, 1.05, 3.3, 5.1, 6.3], "RPBE": [-0.1, 1.05, 3.3, 5.0, 6.3], "bonds_at_the_saddle": "C–H 1.39 Å", "log10_prefactor": 14.3}, {"step": "O2* → 2 O*, with no saddle by assumption", "times": "14", "note": "Many starts of O2* fell apart as they relaxed on the learned potential PET-MAD, so the simulation lets it split and rejoin with no saddle, beside any path that has one. DFT didn't test that.", "reaction_energy_eV": {"rev-vdW-DF2": -6.85, "r²SCAN+rVV10": -7.38, "optB88-vdW": -6.89, "RPBE": -6.29}}, {"step": "C2* + O* → CCO*", "times": "6", "rev-vdW-DF2": [2.17, 2.7, -15.2, -10.2, -6.7], "r²SCAN+rVV10": [2.36, 2.87, -17.0, -11.7, -8.0], "optB88-vdW": [2.22, 2.74, -15.7, -10.6, -7.0], "RPBE": [1.98, 2.7, -15.2, -10.2, -6.7], "bonds_at_the_saddle": "C–O 1.58 Å", "log10_prefactor": 13.5}, {"step": "CCO* → CO* + C*", "times": "6", "rev-vdW-DF2": [-0.3, 0.84, 4.9, 6.4, 7.5], "r²SCAN+rVV10": [-0.37, 0.89, 4.4, 6.1, 7.2], "optB88-vdW": [-0.3, 0.79, 5.4, 6.9, 7.9], "RPBE": [-0.23, 0.64, 7.0, 8.2, 9.1], "bonds_at_the_saddle": "C–C 1.78 Å", "log10_prefactor": 13.9}, {"step": "CH* + O* → HCO*", "times": "2", "rev-vdW-DF2": [1.84, 2.14, -9.7, -5.7, -2.9], "r²SCAN+rVV10": [2.01, 2.3, -11.4, -7.1, -4.1], "optB88-vdW": [1.86, 2.13, -9.7, -5.7, -2.9], "RPBE": [1.83, 2.15, -9.9, -5.8, -3.0], "bonds_at_the_saddle": "C–O 1.76 Å", "log10_prefactor": 13.1}, {"step": "HCO* → CO* + H*", "times": "2", "rev-vdW-DF2": [-0.12, 0.67, 7.5, 8.6, 9.4], "r²SCAN+rVV10": [-0.16, 0.69, 7.3, 8.4, 9.2], "optB88-vdW": [-0.1, 0.7, 7.2, 8.3, 9.2], "RPBE": [-0.27, 0.53, 9.0, 9.8, 10.4], "bonds_at_the_saddle": "C–H 1.42 Å", "log10_prefactor": 14.5}, {"step": "C* + O* → CO*", "times": "6", "rev-vdW-DF2": [1.73, 2.56, -13.8, -9.0, -5.7], "r²SCAN+rVV10": [1.88, 2.79, -16.1, -11.0, -7.4], "optB88-vdW": [1.71, 2.54, -13.5, -8.8, -5.5], "RPBE": [1.4, 2.42, -12.3, -7.8, -4.7], "bonds_at_the_saddle": "C–O 1.88 Å", "log10_prefactor": 13.5}, {"step": "CO* + O* → CO2*", "times": "14", "rev-vdW-DF2": [1.47, 1.74, -5.9, -2.7, -0.4], "r²SCAN+rVV10": [1.56, 1.86, -7.2, -3.8, -1.3], "optB88-vdW": [1.51, 1.76, -6.1, -2.8, -0.5], "RPBE": [1.58, 1.77, -6.2, -2.9, -0.6], "bonds_at_the_saddle": "C–O 1.66 Å", "log10_prefactor": 12.6}, {"step": "CO2* → CO2(g)", "times": "14", "rev-vdW-DF2": [1.55, 1.55, 0.1, 3.0, 5.0], "r²SCAN+rVV10": [1.77, 1.77, -2.2, 1.0, 3.3], "optB88-vdW": [1.54, 1.54, 0.2, 3.1, 5.1], "RPBE": [0.58, 0.58, 10.5, 11.6, 12.3], "log10_prefactor": 16.7}, {"step": "2 H* → H2*, with no saddle by assumption", "times": "2", "values": "as above"}, {"step": "H2* → H2(g)", "times": "2", "values": "as above"}]}]}, "competing_reactions": {"fastest_steps_of_each_reactant_and_ligand": {"MoH2(EtCp)2*": [{"step": "MoH2(EtCp)2* → MoH(EtCp)2* + H*, with no saddle by assumption", "values": "as above"}, {"step": "MoH2(EtCp)2* → MoH(EtCp)2* + H*", "rev-vdW-DF2": [-0.23, 0.16, 12.0, 12.3, 12.4], "r²SCAN+rVV10": [-0.28, 0.18, 11.8, 12.1, 12.3], "optB88-vdW": [-0.23, 0.16, 12.0, 12.2, 12.4], "RPBE": [0.01, 0.21, 11.4, 11.8, 12.0], "bonds_at_the_saddle": "Mo–H 2.29 Å", "log10_prefactor": 13.6}, {"step": "MoH2(EtCp)2* → MoH2(cyclo[C(CHCH3)CHCHCHCH])(EtCp)* + H*", "rev-vdW-DF2": [-0.75, 0.3, 10.7, 11.0, 11.3], "r²SCAN+rVV10": [-0.9, 0.3, 10.7, 11.1, 11.3], "optB88-vdW": [-0.67, 0.35, 10.2, 10.6, 11.0], "RPBE": [-0.26, 0.48, 8.8, 9.5, 10.0], "bonds_at_the_saddle": "C–H 1.46 Å", "log10_prefactor": 13.7}, {"step": "MoH2(EtCp)2* → MoH2(EtCp)2(g)", "rev-vdW-DF2": [4.77, 4.77, -33.8, -24.7, -18.4], "r²SCAN+rVV10": [5.22, 5.22, -38.6, -28.7, -21.8], "optB88-vdW": [4.59, 4.59, -31.9, -23.1, -17.0], "RPBE": [2.17, 2.17, -6.1, -1.9, 1.1], "log10_prefactor": 17.2}], "O2*": [{"step": "O2* → 2 O*", "rev-vdW-DF2": [-6.85, 0.08, 11.6, 11.7, 11.8], "r²SCAN+rVV10": [-7.38, 0.05, 11.9, 12.0, 12.1], "optB88-vdW": [-6.89, 0.08, 11.6, 11.8, 11.9], "RPBE": [-6.29, 0.14, 11.0, 11.2, 11.4], "bonds_at_the_saddle": "O–O 1.30 Å", "log10_prefactor": 12.4}, {"step": "O2* → O2(g)", "rev-vdW-DF2": [1.65, 1.65, -1.2, 1.7, 3.7], "r²SCAN+rVV10": [1.42, 1.42, 1.2, 3.7, 5.4], "optB88-vdW": [1.7, 1.7, -1.8, 1.2, 3.3], "RPBE": [1.24, 1.24, 3.1, 5.3, 6.8], "log10_prefactor": 16.2}], "NH3*": [{"step": "NH3* + N* → NH2* + NH*", "rev-vdW-DF2": [-0.63, 0.58, 7.3, 8.1, 8.7], "r²SCAN+rVV10": [-0.65, 0.62, 7.0, 7.8, 8.4], "optB88-vdW": [-0.62, 0.6, 7.1, 7.9, 8.5], "RPBE": [-0.45, 0.7, 6.1, 7.1, 7.8], "bonds_at_the_saddle": "N–H 1.22 Å, N–H 1.45 Å", "log10_prefactor": 13.2}, {"step": "NH3* → NH2* + H*", "rev-vdW-DF2": [-0.83, 0.76, 5.8, 6.9, 7.7], "r²SCAN+rVV10": [-0.9, 0.78, 5.7, 6.8, 7.6], "optB88-vdW": [-0.82, 0.82, 5.2, 6.4, 7.3], "RPBE": [-0.65, 0.92, 4.1, 5.5, 6.5], "bonds_at_the_saddle": "N–H 1.33 Å", "log10_prefactor": 13.6}, {"step": "NH3* → NH3(g)", "rev-vdW-DF2": [1.12, 1.12, 4.3, 6.2, 7.5], "r²SCAN+rVV10": [1.21, 1.21, 3.3, 5.4, 6.8], "optB88-vdW": [1.12, 1.12, 4.3, 6.2, 7.4], "RPBE": [0.67, 0.67, 9.1, 10.2, 10.8], "log10_prefactor": 16.0}], "(EtCp)*": [{"step": "(EtCp)* → cyclo[C(CHCH3)CHCHCHCH]* + H*", "rev-vdW-DF2": [-0.65, 0.12, 12.7, 12.7, 12.7], "r²SCAN+rVV10": [-0.78, 0.1, 12.9, 12.9, 12.9], "optB88-vdW": [-0.57, 0.17, 12.2, 12.3, 12.4], "RPBE": [-0.25, 0.35, 10.3, 10.8, 11.1], "bonds_at_the_saddle": "C–H 1.47 Å", "log10_prefactor": 13.8}, {"step": "(EtCp)* → cyclo[C(CH2CH2)CHCHCHCH]* + H*", "rev-vdW-DF2": [-0.56, 0.66, 6.9, 7.8, 8.5], "r²SCAN+rVV10": [-0.67, 0.68, 6.7, 7.6, 8.3], "optB88-vdW": [-0.47, 0.73, 6.2, 7.2, 8.0], "RPBE": [-0.12, 0.99, 3.4, 4.9, 6.0], "bonds_at_the_saddle": "C–H 1.56 Å", "log10_prefactor": 13.6}, {"step": "(EtCp)* + O* → cyclo[C(CHCH3)CHCHCHCH]* + OH*", "rev-vdW-DF2": [0.46, 1.12, 2.3, 4.1, 5.4], "r²SCAN+rVV10": [0.39, 1.13, 2.2, 4.1, 5.4], "optB88-vdW": [0.54, 1.19, 1.5, 3.5, 4.9], "RPBE": [0.85, 1.41, -0.8, 1.5, 3.2], "bonds_at_the_saddle": "C–H 1.59 Å, H–O 1.18 Å", "log10_prefactor": 14.0}]}, "the_precursor_alone": {"about": "One dose and purge of the precursor on the clean face at 400 °C, in rev-vdW-DF2's simulation.", "gases_given_off_less_taken_up_per_nm2": {"H2(g)": 13, "MoH2(EtCp)2(g)": -1.6}, "left_on_each_nm2": {"CCCHCHCCC*": 2.4, "C2*": 1.9, "C*": 0.47, "CCCHCHCC*": 0.097}, "one_of_its_routes": "MoH2(EtCp)2(g) → Mo(s) + 2 CCCHCHCCC* + 8 H2(g)", "steps": [{"step": "MoH2(EtCp)2(g) → MoH2(EtCp)2*", "values": "as above"}, {"step": "MoH2(EtCp)2* → MoH(EtCp)2* + H*, with no saddle by assumption", "values": "as above"}, {"step": "MoH(EtCp)2* → Mo(EtCp)2* + H*", "values": "as above"}, {"step": "Mo(EtCp)2* → Mo(cyclo[C(CHCH3)CHCHCHCH])(EtCp)* + H*", "values": "as above"}, {"step": "Mo(cyclo[C(CHCH3)CHCHCHCH])(EtCp)* → Mo(EtCp)* + cyclo[C(CHCH3)CHCHCHCH]*", "values": "as above"}, {"step": "Mo(EtCp)* → Mo(cyclo[C(CHCH3)CHCHCHCH])* + H*", "values": "as above"}, {"step": "Mo(cyclo[C(CHCH3)CHCHCHCH])* → Mo* + cyclo[C(CHCH3)CHCHCHCH]*", "values": "as above"}, {"step": "cyclo[C(CHCH3)CHCHCHCH]* → cyclo[C(CHCH2)CHCHCHCH]* + H*", "times": "2", "values": "as above"}, {"step": "cyclo[C(CHCH2)CHCHCHCH]* → cyclo[C(CHCH)CHCHCHCH]* + H*", "times": "2", "values": "as above"}, {"step": "cyclo[C(CHCH)CHCHCHCH]* → cyclo[C(CHC)CHCHCHCH]* + H*", "times": "2", "values": "as above"}, {"step": "cyclo[C(CHC)CHCHCHCH]* → cyclo[C(CC)CHCHCHCH]* + H*", "times": "2", "values": "as above"}, {"step": "cyclo[C(CC)CHCHCHCH]* → CHCHCHCHCCC*", "times": "2", "values": "as above"}, {"step": "CHCHCHCHCCC* → CCHCHCHCCC* + H*", "times": "2", "values": "as above"}, {"step": "CCHCHCHCCC* → CCCHCHCCC* + H*", "times": "2", "values": "as above"}, {"step": "2 H* → H2*, with no saddle by assumption", "times": "8", "values": "as above"}, {"step": "H2* → H2(g)", "times": "8", "values": "as above"}, {"step": "Mo* → Mo(s)", "values": "as above"}]}, "by_thermodynamics": {"about": "Each reactant's most favourable overall reaction by itself or with the film, whatever its rate, among the calculated solids and this network's gases, by rev-vdW-DF2's free energy at 300 °C.", "MoH2(EtCp)2": {"reaction": "27 Mo(s) + MoH2(EtCp)2(g) → 14 Mo2C(s) + 10 H2(g)", "electronic energy, and free energy at 200, 300 and 400 °C with each gas at 1 bar, in eV": {"rev-vdW-DF2": [-7.38, -14.75, -15.79, -16.87], "r²SCAN+rVV10": [-5.66, -13.03, -14.07, -15.15], "optB88-vdW": [-6.74, -14.11, -15.15, -16.23], "RPBE": [-3.72, -11.09, -12.13, -13.21]}, "agreement": "The functionals agree on the sign at 300 °C, where they differ by up to 3.66 eV, or 26% of its mean size."}, "O2": {"reaction": "Mo(s) + O2(g) → MoO2(s)", "electronic energy, and free energy at 200, 300 and 400 °C with each gas at 1 bar, in eV": {"rev-vdW-DF2": [-6.27, -5.32, -5.13, -4.94], "r²SCAN+rVV10": [-6.48, -5.53, -5.34, -5.15], "optB88-vdW": [-6.56, -5.61, -5.42, -5.23], "RPBE": [-5.19, -4.23, -4.04, -3.86]}, "agreement": "The functionals agree on the sign at 300 °C, where they differ by up to 1.38 eV, or 28% of its mean size."}, "NH3": {"reaction": "2 Mo(s) + NH3(g) → Mo2N(s) + 3/2 H2(g)", "electronic energy, and free energy at 200, 300 and 400 °C with each gas at 1 bar, in eV": {"rev-vdW-DF2": [-0.29, -0.78, -0.82, -0.86], "r²SCAN+rVV10": [-0.12, -0.61, -0.64, -0.69], "optB88-vdW": [-0.35, -0.84, -0.88, -0.92], "RPBE": [0.37, -0.12, -0.16, -0.2]}, "agreement": "The functionals agree on the sign at 300 °C, where they differ by up to 0.72 eV, or 115% of its mean size."}}, "decomposition_in_the_gas": {"method": "Single points in Gaussian bases in our DFT code, on PBE0-D3(BJ) structures, for the single steps that a search with the learned potential OrbMol-v2 found likeliest. Saddles have transition-state theory's rates, and bonds that break without one a ceiling, from rejoining at every collision. The rates are for 10 Pa of the vapour in 100 Pa of N2, and are forward ones alone, so less is lost where the products rejoin. Surfaces, chains and routes of several steps aren't counted, and can be far faster. Against 5 measured rates of silanes' and aluminium alkyls' eliminations at high pressure, the rates were off by a mean factor of 18.1 in ωB97M-V, 19.8 in PBE0-D3(BJ) and 86.0 in r²SCAN-D4. As free-energy barriers, in ωB97M-V, 8 differences between them of over 0.2 eV (0.68 on average) were 29% off, and 100% had the right sign. So ωB97M-V missed our pass mark (tenfold, with differences under 50% off and 85% right in sign). No transition metal's rate was checked, nor the slowing at low pressure. These rates aren't in the simulation.", "MoH2(EtCp)2": {"fastest_at_400_°C": "MoH2(EtCp)2 → Mo(EtCp)2 + H2", "doubts": ["Some of these results are doubtful; see the notes after them."], "log10 of a ceiling on the calculated channels' forward rate per second at 200, 300 and 400 °C": {"ωB97M-V": [5.8, 6.7, 6.8], "PBE0-D3(BJ)": [5.5, 6.7, 6.8], "r²SCAN-D4": [5.2, 6.6, 6.8], "ωB97M(2)": [2.7, 5.3, 6.6]}, "notes_on_the_results": {"doubts": ["The fastest channel, MoH2(EtCp)2 → Mo(EtCp)2 + H2, needs a change of spin, so its real rate may be lower by many powers of ten."]}}, "O2": {"fastest_at_400_°C": "O2 → 2 O", "log10 of a ceiling on the calculated channels' forward rate per second at 200, 300 and 400 °C": {"ωB97M-V": [-48.3, -38.7, -32.0], "PBE0-D3(BJ)": [-49.1, -39.4, -32.5], "r²SCAN-D4": [-51.4, -41.2, -34.1], "ωB97M(2)": [-47.9, -38.4, -31.7], "CCSD(T)": [-45.8, -36.6, -30.2]}}, "NH3": {"fastest_at_400_°C": "NH3 → NH2 + H", "log10 of a ceiling on the calculated channels' forward rate per second at 200, 300 and 400 °C": {"ωB97M-V": [-38.2, -29.6, -23.6], "PBE0-D3(BJ)": [-36.8, -28.6, -22.7], "r²SCAN-D4": [-36.3, -28.1, -22.3], "ωB97M(2)": [-38.4, -29.8, -23.8], "CCSD(T)": [-37.9, -29.4, -23.5]}}}}, "simulated_growth": {"about": "Simulated every 25 °C. Growth is the metal's atoms a nm² in the last cycle, and counts from 0.15. It's unlimited, as in chemical vapour deposition, if it's over 30 or if a dose of the precursor by itself still deposits over a quarter as much after 200 to 1,900 s of it, on the shared steps, which lack any traps or routes that this cycle's add. That deposit may then still be changing, by tenfold or more. What one reactant deposits otherwise is named at about that share, and etching is a net loss of the metal. Such rates assume an endless supply of gas. Self-limited growth needn't be saturated, since the cycle may clear the residues that stop a reactant by itself. A window is where growth is self-limited, the metal's share of the deposit is within 9 at.% of the film's, the precursor doesn't go on depositing with its residues, and no foreign solid is named. One is named only if it's favoured at the end of every dose (in unlimited growth, of the precursor's), among the elements and the incomplete set of compounds, nearly all binary, that were calculated. The face also has to hold over one atom a nm² of each of its foreign elements, even if only in whole ligands, so a solid may be favoured within a window too. Of several, the one that gains most for each of its atoms is named, though another may be more stable. Wherever growth passed those tests as self-limited, up to five cycles were also run with the precursor's dose 100 times as long, and likewise with that of any co-reactant with Al or Zn. The precursor's part of a deposit is its metal, and that co-reactant's is all the rest. Unless that part was then under 4.5 atoms a nm², or under 7.5 times the usual growth, whole runs followed with the dose 10 and 100 times as long, and one that swings gives its mean. A rise from one length to the next is steep if each usual dose's length adds over 0.15 atoms a nm², and over a quarter of the usual growth. Growth doesn't count as self-limited where that part passes 45 atoms a nm² (80 for the precursor on a metal, with a co-reactant of Si or B, or with one of Al or Zn where the precursor alone deposits under 0.15) with or after a steep rise, even if it then levels off. Where the hundredfold dose gave under 45, but over 13.5 and over 22.5 times the usual growth, a dose 1,000 times as long was run too, which counts only if its own rise is steep. All those runs start from the clean face, which a longer dose can poison sooner, so a rise can be missed. The amounts are given up to 400 °C, and not for the further runs. All four functionals put every checked deposition from a halide, a carbonyl or RuO4 too far uphill, by about half of its enthalpy's mean size, so a lack of growth, or etching, may be false even where they agree.", "doubt": "As the precursor lands, a ligand already lets go of much of its hold on the metal, so its binding includes that, and its first barriers aren't those of the whole molecule. Whether a search finds such a form is partly chance, and can make similar precursors' binding differ by over 2 eV. The precursor's carbon has no sink in the model's main runs, so any that stays shuts the face, and limits the growth by assumption. A lack of deposition by the precursor alone, or a window's upper end, is therefore no sign that it's stable. In the other limit, if its carbon can also become graphite with no barrier, which may be too easy, the precursor alone first goes on depositing at 200 °C in rev-vdW-DF2. Only bare C atoms and chains become graphite, so any other fragments can jam the face, and delay that by over 100 K. Near or below the simulated amounts of O*, DFT's layers rebuild the face or react, so their saturation is unsure, and a real face may go on reacting.", "rev-vdW-DF2": {"outcomes": {"50 to 375 °C": "no growth of Mo, with solid MoO2 favoured", "400 °C": "self-limited growth, with solid MoO2 favoured", "425 to 650 °C": "self-limited growth"}, "°C": [100, 150, 200, 250, 300, 350, 400], "Mo in a cycle": [0, 0, 0, 0, 0, 0, 1.4], "Mo from the precursor alone, with no sink for its carbon": [0, 0, 0, 0, 0, 0, 0], "Mo from the precursor alone, if its residues can form solids, and its carbon graphite, with no barrier": [0, 0, 0.97, 1.9, 5.7, 57, 470], "C left in broken ligands by its first dose": [24, 24, 25, 25, 25, 24, 22], "at_375_°C_where_the_cycles_give_no_growth": {"left_on_each_nm2": {"O*": 15, "MoO(EtCp)*": 1.8}, "most_limiting_step": "C2* + O* → CCO*, in the dose and purge of O2. Its barrier on the bare face is 2.70 eV. Made ten times faster both ways, it raises the growth a few cycles later from 0.14 to 1.4, the most of 39 tried that pile up no residue. Over the last 20 of 200 more cycles the mean growth is 1.4 with that haste, and 0.15 without."}}, "r²SCAN+rVV10": {"outcomes": {"50 to 425 °C": "no growth of Mo, with solid MoO2 favoured", "450 °C": "self-limited growth, with solid MoO2 favoured", "475 to 650 °C": "self-limited growth"}, "°C": [100, 150, 200, 250, 300, 350, 400], "Mo in a cycle": [0, 0.026, 0, 0, 0, 0, 0], "Mo from the precursor alone, with no sink for its carbon": [0, 0, 0, 0, 0, 0, 0], "Mo from the precursor alone, if its residues can form solids, and its carbon graphite, with no barrier": [0, 0, 0, 1.8, 2.0, 6.0, 48], "still_changing_in_the_last_cycle": "425 °C", "earlier_cycles_that_did_grow_where_the_last_doesn't,_if_ten_or_more": {"175 °C": 11}, "C left in broken ligands by its first dose": [23, 24, 24, 25, 25, 24, 22], "at_400_°C_where_the_cycles_give_no_growth": {"left_on_each_nm2": {"O*": 15, "MoO(EtCp)*": 2.0}, "most_limiting_step": "MoH(EtCp)* → MoH* + (EtCp)*, in the dose and purge of MoH2(EtCp)2. Its barrier on the bare face is 0.49 eV. Made ten times faster both ways, it raises the growth a few cycles later from 2.2e-06 to 3.7e-06, the most of 1 tried that pile up no residue. Over the last 20 of 200 more cycles the mean growth is 2.6e-06 with that haste, and 7.1e-07 without."}}, "optB88-vdW": {"outcomes": {"50 to 375 °C": "no growth of Mo, with solid MoO2 favoured", "400 to 425 °C": "self-limited growth, with solid MoO2 favoured", "450 to 650 °C": "self-limited growth"}, "°C": [100, 150, 200, 250, 300, 350, 400], "Mo in a cycle": [0, 0, 0, 0, 0, 0, 0.9], "Mo from the precursor alone, with no sink for its carbon": [0, 0, 0, 0, 0, 0, 0], "Mo from the precursor alone, if its residues can form solids, and its carbon graphite, with no barrier": [0, 0, 0.41, 1.8, 3.1, 25, 210], "C left in broken ligands by its first dose": [24, 24, 25, 25, 25, 24, 22], "at_375_°C_where_the_cycles_give_no_growth": {"left_on_each_nm2": {"O*": 16, "MoO(EtCp)*": 2.0}, "most_limiting_step": "The face is still slowly filling with C, of which the doses remove less than they bring."}}, "RPBE": {"outcomes": {"50 to 225 °C": "no growth of Mo, with solid Mo4O11 favoured", "250 to 300 °C": "no growth of Mo, with solid Mo4O11 favoured; the precursor by itself deposits more if its residues can form Mo2C", "325 to 400 °C": "self-limited growth; the precursor by itself deposits more if its residues can form Mo2C", "425 to 500 °C": "growth; the deposit rises steeply with a longer dose of MoH2(EtCp)2, to several layers; the precursor by itself deposits more if its residues can form Mo2C", "525 to 650 °C": "unlimited growth, with solid Mo2C favoured; the precursor by itself deposits more if its residues can form Mo2C"}, "°C": [100, 150, 200, 250, 300, 350, 400], "Mo in a cycle": [0, 0, 0, 0, 0, 3.0, 2.8], "Mo from the precursor alone, with no sink for its carbon": [0.14, 0.048, 0.032, 0, 0, 0, 0], "the same if its residues can form solids": [0.14, 0.021, 0, 7.5, 8.7, 92, 820], "Mo from the precursor alone, if its residues can form solids, and its carbon graphite, with no barrier": [0.024, 46, 110, 440, 5300, 45000, 87000], "atoms a nm² in a cycle with longer doses of MoH2(EtCp)2": {"400 °C": {"times as long": [1, 10, 100], "Mo": [2.8, 2.8, 20]}}, "still_changing_in_the_last_cycle": "325 °C", "earlier_cycles_that_did_grow_where_the_last_doesn't,_if_ten_or_more": {"175 °C": 23, "200 °C": 29, "225 °C": 33, "250 °C": 38, "275 °C": 42, "300 °C": 50}, "C left in broken ligands by its first dose": [15, 13, 13, 13, 14, 14, 12], "at_300_°C_where_the_cycles_give_no_growth": {"left_on_each_nm2": {"O*": 14, "MoO(EtCp)*": 2.0}, "most_limiting_step": "Mo(EtCp)* → Mo* + (EtCp)*, in the dose and purge of MoH2(EtCp)2. Its barrier on the bare face is 0.04 eV. Made ten times faster both ways, it raises the growth a few cycles later from 3.2e-06 to 5.7e-06, the most of 1 tried that pile up no residue. Over the last 20 of 200 more cycles the mean growth is 3.4e-06 with that haste, and 6.6e-07 without. It makes a bare adatom, which real growth may not need."}}, "rev-vdW-DF2, if every adsorbate crowds every other": {"50 °C": "no growth of Mo, with solid MoO2 favoured", "75 to 275 °C": "no growth of Mo, with solid C favoured", "300 to 650 °C": "no growth of Mo, with solid MoO2 favoured"}}, "one_simulated_cycle": {"about": "Cycle 3 of rev-vdW-DF2's simulation at 400 °C, on each nm². Only the largest amounts are given.", "doses": [{"dose": "MoH2(EtCp)2", "gases_given_off_less_taken_up": {"H2(g)": 12, "MoH2(EtCp)2(g)": -1.4, "CO(g)": 0.69, "CO2(g)": 0.18, "cyclo[C(CHCH3)CHCHCHCH](g)": 0.11}, "left_after_its_purge": {"O*": 14, "C2*": 4.1, "CCCHCHCCC*": 1.1, "C*": 0.69, "CCCHCHCC*": 0.22}}, {"dose": "O2", "gases_given_off_less_taken_up": {"O2(g)": -19, "CO2(g)": 18, "H2(g)": 1.4, "CO(g)": 0.16}, "left_after_its_purge": {"O*": 15}}, {"dose": "NH3", "gases_given_off_less_taken_up": {"O2(g)": 0.04}, "left_after_its_purge": {"O*": 15}}]}, "simulated_window_up_to_400_°C": {"rev-vdW-DF2": "none", "r²SCAN+rVV10": "none", "optB88-vdW": "none", "RPBE": "none", "agreement": "No functional has one.", "rev-vdW-DF2, if every adsorbate crowds every other": "none", "self-limited growth, without the window's other conditions": {"rev-vdW-DF2": "400 °C", "r²SCAN+rVV10": "none", "optB88-vdW": "400 °C", "RPBE": "325 to 400 °C"}}}